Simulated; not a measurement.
{"formula": "Ag2BiSbSe4", "space_group": "Imma", "property": "self-trapping of a carrier as a small polaron", "of": {"carrier": "electron"}, "method": {"name": "r²SCAN supercell at one k-point, searched from several distortions in PBEsol, with the carrier's self-interaction avoided by taking its energy from an orbital of the distorted, neutral cell and its forces from a run with a twentieth of it", "program": "VASP 6.6.1, with our DFT code for the permittivities", "known_error": "In 34 cases in oxides and halides, of which only three were free holes, it agreed with measurement on whether a carrier traps itself."}, "notes": ["A starting distortion around a single atom was calculated for Bi, Sb and Ag, and for no other element.", "Only a few of the crystal's bonds and sites were distorted, so a trap elsewhere isn't ruled out.", "The values leave out spin–orbit coupling.", "The remaining notes are on the crystal's structure and ground state.", "r²SCAN puts Cu's and Ag's filled d levels too high, so such a compound's gap is typically 0.6 to 1.1 eV too narrow, and can close."], "values": {"trapping_energy_eV": 0.0}, "structure": {"cell": {"a": 8.181, "b": 8.224, "c": 11.604}, "sites": [["Ag", "4a", 0, 0, 0], ["Ag", "4c", 0.25, 0.25, 0.25], ["Bi", "4b", 0, 0, 0.5], ["Sb", "4d", 0.25, 0.25, 0.75], ["Se", "8h", 0, 0.0015, 0.246], ["Se", "8i", 0.2419, 0.25, 0.0007]], "relaxed_in": "r²SCAN", "starting_structure": "a calculated one from the Alexandria database"}, "ground_state": {"method": "r²SCAN", "program": "our DFT code", "energy_above_hull_meV_per_atom": 18, "magnetic_order": "none"}, "notes_on_the_results": {"notes": ["The supercell has 64 atoms, and its images lie 11.6 Å apart. In that cell, at one mean-value k-point, away from Γ, VASP relaxed six starting distortions with PBEsol, in which none bound the electron, and then the likeliest of them with r²SCAN. In r²SCAN, at that k-point, the undistorted cell's lowest empty orbital is 32% on Sb, 32% on Se, 24% on Bi and 12% on Ag, counting only what lies within spheres about the atoms, which would miss much of it if it is s-like.", "No self-trapped electron was found. From the likeliest starting structure it spread too far to count as localised in both functionals, even when the forces that it exerts on the atoms were artificially increased. So the trapping energy is given as 0. A large polaron, wider than the cell, isn't ruled out."]}, "run_times": {"this_property": ["Our DFT code, r²SCAN DFPT Γ-point phonons, permittivity and Born charges with their ground state (16 atoms, 72 k-points, 7×7×7 k-mesh for the density and further k-points of its own for the field's response): 9.0 min on 16 vCPUs (Intel Xeon).", "Our DFT code, r²SCAN DFPT Γ-point phonons with their ground state (16 atoms, 6×6×6 k-mesh): 6.0 min on 16 vCPUs (Intel Xeon)."]}}